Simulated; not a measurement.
{"formula": "Na2Cu2PuSe4", "space_group": "C2/m", "property": "plasma frequency and Fermi velocity", "method": {"name": "r²SCAN", "program": "The DFT code and BoltzTraP2 26.3.1", "known_error": "In our tests on 28 metals, its plasma frequencies missed the measured ones by 13% in the median and were mostly too high, most of all in the magnets Fe and FeSn, at 1.7 and 2.6 times the measured."}, "notes": ["BoltzTraP2 interpolated the bands from 400 irreducible k-points. The sums over the Fermi surface are at 300 K, without spin–orbit coupling. The plasma frequency is Drude's, unscreened. All electrons are taken to have one mean free path λ, which isn't calculated. Correlations that make electrons heavier are left out.", "In reality an actinide's 5f bands are much changed by spin–orbit coupling and by correlation, which are left out, so these figures are only a rough guide wherever those bands reach the Fermi level.", "These are the figures of the magnetic order that is given, and can change much with that order.", "The remaining notes are on the crystal's structure and ground state.", "A partly filled 5f shell has several states in r²SCAN, and a calculation can end in one that is up to 0.1 eV per atom above the lowest, with another gap and another ranking of the magnetic orders.", "r²SCAN puts the filled 5f levels of plutonium too high and the empty ones too low, which can close a gap.", "r²SCAN can give a metal moments that are too large, or that the real one lacks, and can choose the wrong order."], "caution": "Some of these results are doubtful; see the notes after them.", "structure": {"cell": {"a": 14.504, "b": 3.98, "c": 7.535, "beta": 112.41}, "sites": [["Na", "4i", 0.1324, 0, 0.5617], ["Cu", "4i", 0.3135, 0, 0.0021], ["Pu", "2a", 0, 0, 0], ["Se", "4i", 0.211, 0, 0.2071], ["Se", "4i", 0.4819, 0, 0.2533]], "relaxed_in": "r²SCAN", "starting_structure": "a calculated one from the Open Quantum Materials Database"}, "values": {"plasma_frequency_eV": 1.0, "rms_fermi_velocity_1e5_m_per_s": 1.23, "resistivity_times_mean_free_path_1e-16_ohm_m2": 91.9, "lowest_plasma_frequency_eV": 0.21, "highest_plasma_frequency_eV": 1.69, "resistivity_times_mean_free_path_along_best_axis_1e-16_ohm_m2": 35.0, "resistivity_times_mean_free_path_along_worst_axis_1e-16_ohm_m2": null}, "ground_state": {"method": "r²SCAN", "program": "dft", "energy_above_hull_meV_per_atom": 0, "magnetic_order": "antiferromagnetic"}, "notes_on_the_results": {"notes": ["The plasma frequency is 1.69 eV along b, 0.35 at 13° from c and 0.21 at 13° from the normal to the bc plane, with a root mean square of 1.00. On their own k-mesh, these sums have 0.57 states per eV and atom at the Fermi level.", "The resistivity times λ is 35.0 × 10⁻¹⁶ Ω m² along b, 305 at 6° from c and 1200 at 6° from the normal to the bc plane, with a harmonic mean of 91.9. A product of over 999 isn't given as a value, since it is only rough, and the k-mesh's noise can make it far too low.", "Its free electrons move almost only along one direction. Such a metal often opens a gap by a Peierls distortion, which needs a larger cell or less symmetry than the relaxation allows.", "The remaining notes are on the crystal's structure and ground state.", "The ground state's moments on plutonium are the spins alone, without the orbital moments that spin–orbit coupling brings. The real moments on plutonium, and their order, may be quite different, or they may vanish."]}, "run_times": {"this_property": ["r²SCAN single point with band energies, 5 runs (18 atoms, 240 k-points, spin-polarised): from 3.6 min (bands at 63 k-points) to 8.4 min (bands at 400 k-points) on 16 vCPUs, summing to 31 min.", "BoltzTraP2, band interpolation and Boltzmann transport, 3 runs (18 atoms, 14 bands): from 2 s (63 irreducible k-points) to 3 s (400 irreducible k-points) on 4 vCPUs (Intel Xeon), summing to 7 s.", "Together these used 8.3 vCPU-hours."]}}